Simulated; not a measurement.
{"formula": "Tl3NbBr2F6", "space_group": "P-3m1", "property": "effective masses", "method": {"name": "r²SCAN without spin–orbit coupling or phonons, as the bare bands' conductivity masses, averaged over each edge's carriers at 300 K", "program": "The DFT code and BoltzTraP2 26.3.1"}, "notes": ["A carrier's mass is the harmonic mean over directions.", "The distance to the next band is the least at one k-point, among the states within 0.1 eV of the edge.", "A density-of-states mass gives the effective density of states at 300 K, and can lie under the conductivity mass where a band isn't parabolic.", "Spin–orbit coupling on its heavy atoms can change the masses markedly.", "Values are capped at 50 mₑ. A heavier mass is only rough, and the interpolation's noise can make it far too light.", "The remaining notes are on the crystal's structure and ground state.", "The gap of a halide in r²SCAN is typically 25 to 35% too narrow, by our tests.", "With spin–orbit coupling a gap in r²SCAN is usually too narrow, so it needn't be nearer the real one than the gap without."], "caution": "Some of these results are doubtful; see the notes after them.", "structure": {"cell": {"a": 8.237, "c": 4.637}, "sites": [["Tl", "3e", 0.5, 0, 0], ["Nb", "1b", 0, 0, 0.5], ["Br", "2d", "1/3", "2/3", 0.4886], ["F", "6i", 0.1096, 0.8904, 0.736]], "relaxed_in": "r²SCAN", "starting_structure": "a calculated one from the Alexandria database"}, "values": {"electron_mass_mₑ": 33, "electron_masses_by_direction_mₑ": {"in the ab plane": "over 50", "along c": 18}, "electron_density_of_states_mass_mₑ": 26, "effective_density_of_conduction_states_at_300_K_per_cm3": 3.2e+21, "conduction_bottom_at": "Γ", "distance_to_the_next_conduction_band_eV": 0.0, "hole_mass_mₑ": 0.49, "hole_masses_by_direction_mₑ": {"in the ab plane": 0.63, "along c": 0.33}, "hole_density_of_states_mass_mₑ": 0.49, "effective_density_of_valence_states_at_300_K_per_cm3": 8.6e+18, "valence_top_at": "A", "distance_to_the_next_valence_band_eV": 1.24}, "ground_state": {"method": "r²SCAN", "program": "dft", "energy_above_hull_meV_per_atom": 21, "magnetic_order": "none"}, "notes_on_the_results": {"notes": ["Electrons, whose edge lies at Γ: 55 mₑ in the ab plane and 18.5 along c, with a harmonic mean of 33.1. Their density-of-states mass, with all bands and valleys, is 25.6 mₑ. At the edge's own wavevector, the next band lies 0.02 eV higher. Among the states within 0.1 eV of the edge, that vertical distance falls to zero.", "The remaining notes are on the crystal's structure and ground state.", "The crystal's relaxation began in space group C2/m with 12 atoms in the primitive cell, and ended within 0.03 Å of the higher symmetry of space group P-3m1."], "on_the_method": {"known_error": "We have no test on bands as narrow as its electrons', whose masses depend strongly on the functional, and whose real carriers often hop as small polarons."}}, "run_times": {"this_property": ["r²SCAN single point with band energies (12 atoms, 36 k-points, bands at 57 k-points): 21 s on 4 vCPUs (Intel Xeon).", "r²SCAN single point with band energies, 5 runs (12 atoms, 36 k-points): from 7 s (bands at 320 k-points) to 37 s (bands at 258 k-points) on 16 vCPUs, summing to 1.7 min.", "BoltzTraP2, band interpolation and Boltzmann transport (12 atoms, 6 bands, 790 irreducible k-points): 39 s on 4 vCPUs (AMD EPYC).", "Together these used 31 vCPU-minutes."]}}